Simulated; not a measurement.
{"formula": "Zn2PN3", "space_group": "Cmc2_1", "property": "Bader charges", "method": {"name": "r²SCAN, with Bader's analysis of the density", "program": "our DFT code", "known_error": "In our tests on over 100 crystals, our DFT code's and VASP's mean charges of an element differed by 0.01 e in the median, and by about 0.3 e at most, in perchlorates, where our DFT code's match a calculation with all the electrons."}, "notes": ["Sites are numbered by element in the order of the structure's list, and are given only where an element's atoms differ by 0.05 e or more.", "A Bader charge is not an oxidation state: in a salt it's usually smaller, and in an alloy it also counts how the atoms share the space.", "Our own script averages the atoms' charges, and gives any maximum of the density on a bond between two like atoms of a non-metal or metalloid to those atoms.", "The remaining notes are on the crystal's structure and ground state.", "The gap in r²SCAN is typically 20 to 30% too narrow, by our tests."], "structure": {"cell": {"a": 9.329, "b": 5.448, "c": 4.931}, "sites": [["Zn", "8b", 0.1649, 0.1593, 0], ["P", "4a", 0, 0.3401, 0.4871], ["N", "4a", 0, 0.3811, 0.8335], ["N", "8b", 0.1445, 0.1958, 0.4043]], "relaxed_in": "r²SCAN", "starting_structure": "a calculated one from the Materials Project"}, "values": {"mean_charges_e": {"Zn": 1.17, "P": 3.53, "N": -1.96}, "charges_of_unlike_sites_e": {"N1": -2.05, "N2": -1.91}, "mean_basin_volumes_Å3": {"Zn": 10.1, "P": 3.6, "N": 13.0}}, "ground_state": {"method": "r²SCAN", "program": "our DFT code", "energy_above_hull_meV_per_atom": 0, "magnetic_order": "none"}, "run_times": {"this_property": ["Our DFT code, r²SCAN single point with Bader charges (12 atoms, 300 k-points): 12 s on 4 vCPUs (AMD EPYC)."]}}